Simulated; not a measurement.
{"formula": "Cr2Te2ICl", "space_group": "Pmm2", "property": "plasma frequency and Fermi velocity", "method": {"name": "r²SCAN+rVV10", "program": "The DFT code and BoltzTraP2 26.3.1", "known_error": "In our tests on 28 metals, its plasma frequencies missed the measured ones by 13% in the median and were mostly too high, most of all in the magnets Fe and FeSn, at 1.7 and 2.6 times the measured."}, "notes": ["BoltzTraP2 interpolated the bands from 1443 irreducible k-points. The sums over the Fermi surface are at 300 K, without spin–orbit coupling. The plasma frequency is Drude's, unscreened. All electrons are taken to have one mean free path λ, which isn't calculated. Correlations that make electrons heavier are left out.", "These are the figures of the magnetic order that is given, and can change much with that order.", "The remaining notes are on the crystal's structure and ground state.", "Without a U, r²SCAN+rVV10 can turn an insulating oxide or halide with moments into a metal.", "r²SCAN+rVV10 can give a metal moments that are too large, or that the real one lacks, and can choose the wrong order.", "r²SCAN's large moments on Cr made several metals' volumes over 5% too large in our tests."], "caution": "Some of these results are doubtful; see the notes after them.", "values": {"plasma_frequency_eV": 1.32, "rms_fermi_velocity_1e5_m_per_s": 3.01, "resistivity_times_mean_free_path_1e-16_ohm_m2": 101, "lowest_plasma_frequency_eV": 0.32, "highest_plasma_frequency_eV": 1.78, "resistivity_times_mean_free_path_along_best_axis_1e-16_ohm_m2": 47.5, "resistivity_times_mean_free_path_along_worst_axis_1e-16_ohm_m2": 838, "spin_polarisation_of_current_percent": -1}, "structure": {"cell": {"a": 3.778, "b": 5.461, "c": 7.938}, "sites": [["Cr", "1a", 0, 0, 0], ["Cr", "1d", 0.5, 0.5, 0.2994], ["Te", "1b", 0, 0.5, 0.0551], ["Te", "1c", 0.5, 0, 0.2472], ["I", "1b", 0, 0.5, 0.5429], ["Cl", "1c", 0.5, 0, 0.8077]], "relaxed_in": "r²SCAN+rVV10", "starting_structure": "a calculated one, made by putting other elements into a structure from the Materials Project or the Crystallography Open Database and relaxing it with the learned potential PET-OMat"}, "ground_state": {"method": "r²SCAN+rVV10", "program": "dft", "energy_above_hull_meV_per_atom": 37, "magnetic_order": "ferromagnetic", "kind_of_order_is_decided_in_this_method": false}, "notes_on_the_results": {"notes": ["The plasma frequency is 1.78 eV along b, 1.42 along a and 0.32 along c, with a root mean square of 1.32.", "The resistivity times λ is 47.5 × 10⁻¹⁶ Ω m² along b, 135 along a and 838 along c, with a harmonic mean of 101.", "The mean plasma frequency is 0.93 eV for the majority spin and 0.94 eV for the minority spin, which add in squares. In these sums the two spins have 0.17 and 0.03 states per eV and atom, with root-mean-square velocities of 2.29 and 5.67 × 10⁵ m/s. With one relaxation time, the current's spin polarisation is 1%, in favour of the minority spin.", "In this method it has few carriers, whose number rests on a slight overlap of the bands, so these figures are only rough.", "The remaining notes are on the crystal's structure and ground state.", "The crystal's relaxation moved far from the starting structure.", "The magnetic order is undecided, since the lowest states are too close to rank with confidence."]}, "run_times": {"this_property": ["r²SCAN+rVV10 single point with band energies, 8 runs (6 atoms, 560 k-points, spin-polarised): from 20 s (bands at 90 k-points) to 50 s (bands at 721 k-points) on 16 vCPUs (AMD EPYC), summing to 4.1 min.", "BoltzTraP2, band interpolation and Boltzmann transport, 4 runs (6 atoms, 7 bands): from 3 s (90 irreducible k-points) to 12 s (1,443 irreducible k-points) on 4 vCPUs (AMD EPYC), summing to 22 s.", "Together these used 67 vCPU-minutes."]}}